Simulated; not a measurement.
{"formula": "WSi2", "space_group": "I4/mmm", "property": "relaxed structure and ground state", "method": {"name": "MS2", "program": "VASP 6.6.1", "in_general": "The crystal is relaxed with density functional theory in VASP, a plane-wave PAW code, using MS2, a meta-GGA functional, with spin. DFT starts from a learned potential's guess (PET-MAD or PET-OMat) where that lies near the starting structure, and from the starting structure too where the guess goes far. A few collinear magnetic orders are tried wherever a moment survives, and the relaxation keeps the starting symmetry unless such an order lowers it. All this is at 0 K, for perfectly ordered crystals, without zero-point energy, spin–orbit coupling, a Hubbard U or long-range dispersion forces. VASP gives the energies, forces and stresses, and our own optimiser moves the atoms and the cell, with the stress corrected for the finite cutoff. In our tests, runs on one structure settled in states up to 0.17 eV per atom apart, and volumes were up to 8% too small."}, "structure": {"cell": {"a": 3.2, "c": 7.818}, "sites": [["W", "2a", 0, 0, 0], ["Si", "4e", 0, 0, 0.3345]], "relaxed_in": "MS2", "starting_structure": "a measured one from the Crystallography Open Database", "before_relaxation": {"space_group": "I4/mmm", "cell": {"a": 3.214, "c": 7.83}, "sites": [["W", "2a", 0, 0, 0], ["Si", "4e", 0, 0, 0.3347]]}}, "values": {"volume_Å3_per_atom": 13.34, "density_g_per_cm3": 9.96, "formation_energy_eV_per_atom": -0.209, "band_gap_eV": 0.0, "magnetic_order": "none"}, "measured": ["Measured at an unlisted temperature: a = 3.214 Å and c = 7.830 Å (Materials Research Society Symposia Proceedings 646 N4.3.1, 2001; COD 1532195). The relaxed volume is 1.0% smaller. In the measured cell, the relaxed fractional coordinates put every atom within 0.01 Å of its measured place."], "notes_on_the_results": {"notes": ["Relaxed WSi₂: space group I4/mmm, 3 atoms in the primitive cell, 13.34 Å³ per atom, 9.96 g/cm³", "Neighbours: W has 10 Si at 2.61 Å and 4 W at 3.20 Å. Si has 5 Si (1 at 2.59 and 4 at 2.62 Å) and 5 W at 2.61 Å.", "Formation energy: −0.209 eV per atom, from bcc W (space group Im-3m) and Si (space group Fd-3m).", "Magnetism: no moments. No lower state came from starting with parallel spins.", "Band gap (MS2): none, so it is a metal. Its electrons could fill whole bands, but these overlap the next by at least 1.28 eV. The density of states at the Fermi level, averaged over about 0.1 eV, is 0.07 per eV per atom."]}, "run_times": {"this_calculation": ["VASP, MS2 single point, 3 runs (3 atoms, light settings): from 21 s (576 k-points) to 53 s (576 k-points, spin-polarised) on 4 vCPUs (AMD EPYC), summing to 1.7 min.", "The learned potential PET-OMat, finite-difference Hessian to precondition DFT's relaxation, 2 runs (3 atoms): 9 to 12 s each on 4 vCPUs (AMD EPYC).", "VASP, MS2 relaxation (3 atoms, 512 k-points, 3 steps): 59 s on 4 vCPUs (Intel Xeon).", "VASP, MS2 relaxation (3 atoms, 3,087 k-points, 3 steps): 85 s on 16 vCPUs (AMD EPYC).", "VASP, MS2 single point with band energies (3 atoms, 1,125 k-points, bands at 284 k-points): 72 s on 4 vCPUs (AMD EPYC).", "Together these used 40 vCPU-minutes."]}}